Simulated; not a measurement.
{"formula": "Ba3ZnSb2O9", "space_group": "P6_3/mmc", "property": "relaxed structure and ground state", "method": {"name": "r²SCAN0", "program": "dft", "in_general": "The crystal is relaxed with density functional theory in a plane-wave PAW code, using r²SCAN0, a hybrid of r²SCAN with a quarter of exact exchange, with spin. DFT starts from a learned potential's guess (PET-MAD or PET-OMat) where that lies near the starting structure, and from the starting structure too where the guess goes far. A few collinear magnetic orders are tried wherever a moment survives, and the relaxation keeps the starting symmetry unless such an order lowers it. All this is at 0 K, for perfectly ordered crystals, without zero-point energy, spin–orbit coupling, a Hubbard U or long-range dispersion forces. Here r²SCAN relaxes each crystal first and searches its magnetic orders. r²SCAN0 then relaxes it again on a coarser k-mesh, and its energy is corrected to the usual mesh by the change that r²SCAN shows between the two. In HSE06, where we tested it, that leaves an error of about 2 meV per atom in an insulator, and up to 20 in a metal. Where both functionals give a crystal no moments and a gap of over 0.15 eV, and r²SCAN shows that the coarser mesh displaces its structure, that is corrected in the same way."}, "structure": {"cell": {"a": 5.833, "c": 14.389}, "sites": [["Ba", "2b", 0, 0, 0.25], ["Ba", "4f", "1/3", "2/3", 0.088], ["Zn", "2a", 0, 0, 0], ["Sb", "4f", "1/3", "2/3", 0.6518], ["O", "6h", 0.5198, 0.0396, 0.25], ["O", "12k", 0.1702, 0.3404, 0.5844]], "relaxed_in": "r²SCAN0", "starting_structure": "a measured one from the Crystallography Open Database", "before_relaxation": {"space_group": "P6_3/mmc", "cell": {"a": 5.854, "c": 14.45}, "sites": [["Ba", "2b", 0, 0, 0.25], ["Ba", "4f", "1/3", "2/3", 0.0898], ["Zn", "2a", 0, 0, 0], ["Sb", "4f", "1/3", "2/3", 0.6518], ["O", "6h", 0.5191, 0.0382, 0.25], ["O", "12k", 0.1693, 0.3386, 0.5843]]}}, "values": {"volume_Å3_per_atom": 14.13, "density_g_per_cm3": 6.77, "formation_energy_eV_per_atom": -2.342, "band_gap_eV": 5.65, "least_direct_gap_eV": 5.65, "magnetic_order": "none"}, "measured": ["Measured at an unlisted temperature: a = 5.854 Å and c = 14.450 Å (Lufaso et al., Chemistry of Materials, 2005; COD 4000605). The relaxed volume is 1.1% smaller. In the measured cell, the relaxed fractional coordinates put every atom within 0.03 Å of its measured place."], "notes_on_the_results": {"notes": ["Relaxed Ba₃ZnSb₂O₉: space group P6_3/mmc, 30 atoms in the primitive cell, 14.13 Å³ per atom, 6.77 g/cm³", "Neighbours: Ba1 has 12 O (6 at 2.92 and 6 at 2.94 Å) [BaO₁₂ anticuboctahedron]. Ba2 has 12 O (6 at 2.92, 3 at 2.98 and 3 at 3.00 Å) [BaO₁₂ cuboctahedron]. Zn has 6 O at 2.11 Å [ZnO₆ octahedron]. Sb has 6 O (3 at 1.91 and 3 at 2.05 Å) [SbO₆ octahedron, angles 78 to 97°]. O1 has 2 Sb at 2.05 Å (87° apart) and 4 Ba (2 at 2.92 and 2 at 3.00 Å). O2 has 1 Sb at 1.91 Å, 1 Zn at 2.11 Å (Sb–O–Zn 175°) and 4 Ba (2 at 2.92, 1 at 2.94 and 1 at 2.98 Å). The shortest Sb–Sb distance is 2.83 Å, Ba–Sb 3.45 Å and Ba–Zn 3.60 Å.", "Formation energy: −2.342 eV per atom, from bcc Ba (space group Im-3m), hcp Zn (space group P6_3/mmc), rhombohedral Sb (space group R-3m) and O₂ molecules.", "Magnetism: no moments.", "r²SCAN had relaxed the crystal to 14.39 Å³ per atom.", "Band gap (r²SCAN0): 5.65 eV, direct, at Γ. On this structure r²SCAN's gap is 3.37 eV, and direct."]}, "run_times": {"this_calculation": ["r²SCAN single point, 2 runs (30 atoms): 12 s (18 k-points) and 31 s (32 k-points, spin-polarised) on 4 vCPUs (Intel Xeon).", "r²SCAN single point, 2 runs (30 atoms, 147 k-points): 8 to 11 s each on 16 vCPUs.", "r²SCAN relaxation (30 atoms, 32 k-points, 6 steps): 8 s on 16 vCPUs (AMD EPYC).", "r²SCAN0 relaxation (30 atoms, 18 k-points, 7 steps): 3.1 min on 16 vCPUs (Intel Xeon).", "r²SCAN single point with band energies (30 atoms, 32 k-points, bands at 40 k-points): 11 s on 16 vCPUs (AMD EPYC).", "r²SCAN single point with band energies (30 atoms, 32 k-points, bands at 3 k-points): 16 s on 4 vCPUs (Intel Xeon).", "r²SCAN0 single point (30 atoms, 32 k-points): 78 s on 16 vCPUs (Intel Xeon).", "Together these used 85 vCPU-minutes."]}}